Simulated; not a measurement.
{"formula": "FePd6Zn5", "space_group": "C2/m", "property": "magnetic ground state among collinear orders", "method": {"name": "r²SCAN", "program": "dft", "known_error": "On metals of V to Ni other than oxides and halides in our tests, it told rightly whether a magnet has a net moment or is an antiferromagnet in 82 of 96, made strong magnets' net moments 14% too large on average, and gave moments to 13 of 22 that have no magnetic order. Its competing phases and elements may have used any of our builds. Put on one zero, their energies agreed within 0.13 meV per atom in nine of ten, but about one magnetic run in fifty ended in another state."}, "notes": ["The moments are spins alone, and a site's is that within a sphere whose radius is about 0.4 of its atom's shortest bond.", "A label such as Pd1 counts that element's sites, in the structure's order.", "r²SCAN puts the magnetic metals Cr, Fe and Co too low in energy beside many of their compounds, so one that has been made can seem unstable, most of all where that element is among its competing phases.", "Plain r²SCAN's moments in the antiferromagnetic metals that we tested were about right where the measured ones are large, but 1 to 2 μB too high where those are about 2 μB or less. Plain r²SCAN also gives moments, small or large, to many metals that have no magnetic order."], "caution": "Some of these results are doubtful; see the notes after them.", "values": {"magnetic_order": "antiferromagnetic", "kind_of_order_is_decided_in_this_method": true, "net_moment_μB_per_formula_unit": 0.0, "site_moments_μB": {"Fe": [3.34, -3.34], "Pd1": [0.1, -0.1], "Pd2": [0.05, -0.05]}, "list_of_orders": [{"order": "the ground state's order (spins opposed in none of the Fe–Fe pairs at 4.42 Å, all at 5.77 Å and 3/4 at 7.27 Å)", "energy_meV_per_magnetic_atom": -16.3}, {"order": "parallel spins", "energy_meV_per_magnetic_atom": 0}, {"order": "spins opposed in none of the Fe–Fe pairs at 4.42 Å, none at 5.77 Å and half at 7.27 Å", "energy_meV_per_magnetic_atom": 6.7}, {"order": "spins opposed in all of the Fe–Fe pairs at 4.42 Å, all at 5.77 Å and 1/4 at 7.27 Å", "energy_meV_per_magnetic_atom": 13.2}]}, "structure": {"cell": {"a": 13.353, "b": 5.757, "c": 4.424, "beta": 100.55}, "sites": [["Fe", "2a", 0, 0, 0], ["Pd", "4h", 0, 0.2496, 0.5], ["Pd", "8j", 0.1669, 0.2501, 0.1654], ["Zn", "2b", 0, 0.5, 0], ["Zn", "4i", 0.1647, 0, 0.6645], ["Zn", "4i", 0.333, 0, 0.3349]], "relaxed_in": "r²SCAN", "starting_structure": "a calculated one from the Alexandria database"}, "ground_state": {"method": "r²SCAN", "program": "dft", "energy_above_hull_meV_per_atom": 14}, "notes_on_the_results": {"notes": ["By their coarse meshes of k-points, the list's energies can be several meV off.", "Spins are parallel out to 4.42 Å, and opposed in all of the Fe–Fe pairs at 5.76 Å and in 3/4 at 7.27 Å. The spins form alternating (110) layers, 5.3 Å apart.", "This is the lowest state found from seven collinear starts. The list's distances and energies, per Fe, are from rougher runs with fewer k-points, on the structure relaxed from parallel spins. With the two compared states relaxed and with the full k-points, this state lies 15.0 meV per Fe below parallel spins. The list leaves out further states, from +48 up."]}}